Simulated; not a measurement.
{"formula": "Ag2Mn3S6", "space_group": "C2/m", "property": "lattice thermal conductivity", "of": {"temperature_K": 300}, "method": {"name": "the phonons' Boltzmann equation with three-phonon, four-phonon and isotope scattering but none by electrons or spins, and wave-like tunnelling between branches, on forces from r²SCAN", "program": "The DFT code, phono3py 4.13 and FourPhonon 1.3, with our own scripts for the force constants", "known_error": "In our test on six metals, against the lattice's part in published calculations that have the electrons' scattering, three came within 15% and three were about 2 to 4 times too high, and four carbides and nitrides that we checked for their high values were 4 to 9 times too high."}, "notes": ["The crystal is taken as perfectly ordered, and any mixing of its elements on one kind of site, as in a solid solution, would usually lower the conductivity, and greatly if their masses differ widely.", "The conductivity is a mean over directions, for the perfect lattice as it is at 0 K, whether or not that survives to this temperature.", "The force constants were fitted to the forces in 128 randomly displaced supercells, without the long-range forces of Born charges, which need a gap.", "The forces are those of the ferromagnetic state that was calculated, at 0 K. Heat that the spins carry is left out, and so is their scattering of phonons. That scattering would lower the lattice's part, above all where the spins are disordered.", "In r²SCAN the crystal has no gap, or one of under 0.1 eV. Heat that electrons carry, which is most of a good metal's, is left out, and so is their scattering of phonons. In our test, InAs, InSb and black phosphorus, whose calculated gaps are under 0.1 eV, came within 13% of their measured conductivities. Cu, TiC and θ-TaN came within 15% of the lattice's part in published calculations that have that scattering, but W was 4 times as high. Al was about 2 to 3.5 times as high as published even without it. TiN, HfN, TaC and NbC, which were checked for their high values, were 4 to 9 times as high as published lattice parts.", "The strongest bonds set the cubic forces' share, which says little of a loosely held atom.", "The carriers' medians are weighted by the heat that each mode carries, and that of the free path needn't be the product of the other two. These medians follow whichever modes still carry the heat, so more scattering can raise them.", "The carriers' speed along a direction is only its part that way, and the figures that name no direction are of the mean.", "Branches are counted from the lowest at each wavevector.", "The phonons' mesh has 810 wavevectors, and a listed mode's share of the heat is that of all its equivalent wavevectors together. The modes nearest Γ also stand for the longer waves that the mesh misses, so their shares, and those of the lowest frequencies, depend on the mesh. The four-phonon rates are sampled at random, so the lifetime and share of a mode that is scattered mostly that way can be far off.", "Tunnelling between branches is in the conductivity, and is left out of the shares of the heat and of the medians.", "An element's sites are numbered in the order in which the structure lists them.", "The heat capacity and the diffusivity too are the vibrations' alone.", "The supercells' electrons are smeared by 0.2 eV, which weakens any anomaly that comes from the Fermi surface.", "Wavevectors q are in the reciprocal axes of the conventional cell.", "The remaining notes are on the crystal's structure and ground state.", "Without a U, r²SCAN can turn an insulating sulfide or selenide with moments into a metal, as r²SCAN did GaV₄S₈ in our tests, though most such metals had no gap in HSE06 either.", "r²SCAN can give a metal moments that are too large, or that the real one lacks, and can choose the wrong order."], "caution": "Some of these results are doubtful; see the notes after them.", "structure": {"cell": {"a": 6.22, "b": 10.388, "c": 6.614, "beta": 104.54}, "sites": [["Ag", "4g", 0, 0.1653, 0], ["Mn", "2c", 0, 0, 0.5], ["Mn", "4h", 0, 0.3322, 0.5], ["S", "4i", 0.2775, 0, 0.3038], ["S", "8j", 0.2048, 0.1673, 0.7162]], "relaxed_in": "r²SCAN", "starting_structure": "a calculated one from the Alexandria database"}, "values": {"conductivity_W_per_m_K": 1.1, "conductivity_by_axis_W_per_m_K": {"a": 1.0, "b": 1.5, "c": 0.8}, "principal_conductivities_W_per_m_K": [0.6, 1.1, 1.5], "isotopically_pure_conductivity_W_per_m_K": 1.1, "conductivity_in_100_nm_grains_W_per_m_K": 1.0, "conductivity_by_axis_within_one_100_nm_grain_W_per_m_K": {"a": 0.99, "b": 1.5, "c": 0.77}, "frequency_below_which_heat_is_carried_in_100_nm_grains_cm-1": {"50%": 115, "90%": 257}, "percent_of_heat_by_the_lowest_three_branches_in_100_nm_grains": 17, "lattice_thermal_diffusivity_mm2_per_s": 0.53, "isochoric_heat_capacity_MJ_per_m3_K": 2.04, "heat_carriers": {"median_free_path_nm": 1.5, "median_speed_km_per_s": 1.7, "median_lifetime_ps": 0.92, "percent_of_heat_capacity_that_carries_half_the_heat": 8.7}, "heat_carriers_along_the_best_direction": {"median_speed_km_per_s": 1.5, "median_lifetime_ps": 0.88, "percent_of_heat_capacity_that_carries_half_the_heat": 5.3}, "heat_carriers_along_the_worst_direction": {"median_speed_km_per_s": 0.96, "median_lifetime_ps": 0.97, "percent_of_heat_capacity_that_carries_half_the_heat": 3.7}, "frequency_below_which_heat_is_carried_cm-1": {"50%": 113, "90%": 255}, "percent_of_heat_by_frequency_cm-1": {"0 to 50": 21, "50 to 100": 23, "100 to 150": 25, "150 to 200": 10, "200 to 250": 11, "250 to 300": 7, "over 300": 4}, "percent_of_heat_by_branch": {"1": 5, "2": 8, "3": 6, "4": 3, "5": 5, "6": 6, "7 to 33": 67}, "modes_that_carry_the_most_heat": [{"branch": 1, "at": "q = (1/9, 0, −1/9)", "equivalent_wavevectors": 2, "frequency_cm-1": 16, "speed_km_per_s": 2.1, "lifetime_ps": 24, "percent_of_heat": 1.4}, {"branch": 3, "at": "q = (0, 0, 1/9)", "equivalent_wavevectors": 2, "frequency_cm-1": 25, "speed_km_per_s": 4.6, "lifetime_ps": 5.3, "percent_of_heat": 1.3}, {"branch": 2, "at": "q = (0, 1/5, 0)", "equivalent_wavevectors": 2, "frequency_cm-1": 18, "speed_km_per_s": 2.7, "lifetime_ps": 8.2, "percent_of_heat": 0.9}, {"branch": 2, "at": "q = (1/9, 0, −1/9)", "equivalent_wavevectors": 2, "frequency_cm-1": 16, "speed_km_per_s": 2.3, "lifetime_ps": 13, "percent_of_heat": 0.9}, {"branch": 3, "at": "q = (1/9, 0, 0)", "equivalent_wavevectors": 2, "frequency_cm-1": 23, "speed_km_per_s": 3.8, "lifetime_ps": 4.6, "percent_of_heat": 0.9}, {"branch": 2, "at": "q = (1/9, 0, 1/9)", "equivalent_wavevectors": 2, "frequency_cm-1": 22, "speed_km_per_s": 2.3, "lifetime_ps": 16, "percent_of_heat": 0.8}, {"branch": 2, "at": "q = (1/9, 1/5, 0)", "equivalent_wavevectors": 4, "frequency_cm-1": 21, "speed_km_per_s": 2.1, "lifetime_ps": 6.7, "percent_of_heat": 0.7}, {"branch": 2, "at": "q = (1/9, 1/5, 1/9)", "equivalent_wavevectors": 4, "frequency_cm-1": 25, "speed_km_per_s": 2.5, "lifetime_ps": 5.6, "percent_of_heat": 0.6}], "heat_capacity_weighted_anharmonic_linewidth_percent_of_frequency": 6.7, "that_linewidth_without_four_phonon_scattering_percent": 4.0, "cubic_forces_at_classical_thermal_displacements_percent_of_harmonic": 22, "four_phonon_percent_of_heat_carrying_phonons_scattering": 29, "tunnelling_percent_of_conductivity": 35}, "ground_state": {"method": "r²SCAN", "program": "dft", "energy_above_hull_meV_per_atom": 14, "magnetic_order": "ferromagnetic"}, "notes_on_the_results": {"notes": ["The direction of the lowest principal value lies 24° from the normal to a and b.", "The conductivity would be 38% higher without four-phonon scattering, and unchanged in the relaxation-time approximation.", "Our own correction for the longest sound waves, which phono3py's mesh samples poorly, gives 3% of the conductivity.", "The grains' walls are taken to scatter every phonon. The conductivity in grains includes 0.37 W/(m K) of tunnelling, which was calculated again with the walls' scattering added to the modes' widths. The values by axis within one grain include tunnelling.", "Tunnelling isn't calculated again for the mean values without four-phonon scattering and with one isotope of each element, but is held at 0.37 W/(m K).", "By the fitted force constants, the lowest optical mode at Γ is 39 cm⁻¹, moving the atoms mostly along b, with 62% of its kinetic energy on Ag, 20% on S (12% on S2) and 18% on Mn (13% on Mn2); and the lowest mode of the waves that double the cell, at q = (0, 0, 1/2), is 22 cm⁻¹, moving the atoms mostly along b, with 52% of its kinetic energy on S (33% on S2 and 19% on S1) and 44% on Mn (29% on Mn2 and 15% on Mn1). Under 40 cm⁻¹ the fit can be off by tens of cm⁻¹, and can hide a weak instability. A mode can be low because its atoms are heavy, so these shares needn't show which atom is held most loosely.", "At 300 K its phonons are strongly damped. Heat then also shifts their frequencies, which is left out, and can change the value by a third or more.", "A separate calculation of its harmonic spectrum, by frozen waves, found no imaginary mode at its own wavevectors."]}, "run_times": {"this_property": ["Drawing of randomly displaced supercells: 2 s on 4 vCPUs (AMD EPYC).", "r²SCAN single point, 132 runs (spin-polarised): from 17 s (33 atoms, 24 k-points) to 2.4 min (55 atoms, 72 k-points) on 16 vCPUs, summing to 1.9 h.", "phono3py and FourPhonon, phonon Boltzmann transport with three-phonon scattering and randomly sampled four-phonon processes, after a fit of force constants to given forces (11 atoms, 810 three-phonon q-points): 6.0 min on 16 vCPUs (AMD EPYC).", "Together these used 31 vCPU-hours."]}}